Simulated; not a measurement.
{"formula": "NaTaO3", "space_group": "Pnma", "property": "electric field gradients and quadrupole couplings", "method": {"name": "r²SCAN", "program": "dft", "known_error": "In our tests on 74 crystals, 83 quadrupole couplings of various elements lay typically 10% from the measured ones, and within 25% four times in five, though small ones can be far off."}, "notes": ["The gradients are for atoms at rest. Vzz is the tensor's principal value of largest size. A coupling is the size of eQVzz/h, for the isotope's tabulated quadrupole moment Q (Stone, IAEA, INDC(NDS)-0833, 2021). A site's number counts its element's sites in the structure's order.", "Spin–orbit coupling is left out, which can move the gradients at and beside Ta. In our tests it moved some heavy elements' by next to nothing, and Bi's in Bi₂Se₃ by over half.", "The remaining notes are on the crystal's structure and ground state.", "In a wide-gap oxide of Ti, V, Nb, Ta, Mo or W, the gap in r²SCAN is typically 0 to 15% below the measured edge of absorption, by our tests.", "With spin–orbit coupling a gap in r²SCAN is usually too narrow, so it needn't be nearer the real one than the gap without."], "values": {"sites": {"Na": {"Vzz_1e21_V_per_m2": -0.61, "asymmetry": 0.78, "Vzz_axis": "at 38° to its shortest bond (to O)", "isotope": "23Na", "quadrupole_coupling_size_MHz": 1.52, "highest_NQR_line_MHz": 0.835}, "Ta": {"Vzz_1e21_V_per_m2": 1.79, "asymmetry": 0.52, "isotope": "181Ta", "quadrupole_coupling_size_MHz": 137, "highest_NQR_line_MHz": 28.5}, "O1": {"Vzz_1e21_V_per_m2": 1.72, "asymmetry": 0.21, "isotope": "17O", "quadrupole_coupling_size_MHz": 1.06, "highest_NQR_line_MHz": 0.316}, "O2": {"Vzz_1e21_V_per_m2": 1.7, "asymmetry": 0.32, "isotope": "17O", "quadrupole_coupling_size_MHz": 1.05, "highest_NQR_line_MHz": 0.31}}}, "structure": {"cell": {"a": 5.522, "b": 7.77, "c": 5.455}, "sites": [["Na", "4c", 0.0258, 0.25, 0.5047], ["Ta", "4a", 0, 0, 0], ["O", "4c", -0.0139, 0.25, 0.0693], ["O", "8d", 0.2129, 0.5355, 0.2881]], "relaxed_in": "r²SCAN", "starting_structure": "a measured one from the Crystallography Open Database"}, "ground_state": {"method": "r²SCAN", "program": "dft", "energy_above_hull_meV_per_atom": 0, "magnetic_order": "none"}, "run_times": {"this_property": ["r²SCAN single point with electric field gradients (20 atoms, 180 k-points): 15 s on 4 vCPUs (AMD EPYC)."]}}